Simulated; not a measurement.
{"formula": "C13H4F5N", "space_group": "P-1", "property": "orbital make-up of the electronic states", "method": {"name": "r²SCAN+rVV10, with Löwdin's projections of the states", "program": "our DFT code", "known_error": "In our tests on 61 crystals, our DFT code and VASP agreed within 0.05 eV on a centre and 1 point on a share nine times in ten, but another choice of orbitals often changes a share by 10 to 60% of itself, and typically moves a centre by 0.1 eV, or by 0.3 for an early metal's d and 0.7 for a metal's p."}, "notes": ["Our DFT code projects the states on free atoms' orbitals, made orthogonal by Löwdin's method, and our own script averages over energy, so counts and shares are approximate.", "A shell's centre is the mean energy of the middle 80% of its filled states, over all its element's atoms, and its marks are the means around their 10% and 90% points. Its count includes its share of the bonds, so a formally empty shell has one too.", "Energies are from the valence-band top, and states are counted down to −12 eV. A shell may have gaps between its marks, so its centre is a mean and needn't be a level. Weight in a distant band can pull a mark far out, and the centre too.", "The shares of the highest filled and the lowest empty state are means over any states that are degenerate with them. Those within 0.3 eV can differ, since a flatter band nearby can outweigh that state.", "The rest of the states lies in shells that aren't named, such as most elements' outer s, or in no orbital, as between the atoms."], "caution": "Some of these results are doubtful; see the notes after them.", "structure": {"cell": {"a": 5.864, "b": 8.003, "c": 10.534, "alpha": 81.88, "beta": 78.16, "gamma": 85.31}, "sites": [["C", "2i", 0.0549, 0.3824, 0.2967], ["C", "2i", 0.0756, 0.3046, 0.0804], ["C", "2i", 0.0691, 0.1488, 0.6591], ["C", "2i", 0.0819, 0.228, 0.8672], ["C", "2i", 0.1452, 0.8378, 0.0817], ["C", "2i", 0.1542, 0.9148, 0.2945], ["C", "2i", 0.1498, 0.766, 0.8777], ["C", "2i", 0.1699, 0.3783, 0.1709], ["C", "2i", 0.1655, 0.6885, 0.6611], ["C", "2i", 0.1895, 0.2987, 0.9515], ["C", "2i", 0.1881, 0.2188, 0.7344], ["C", "2i", 0.2586, 0.9096, 0.1666], ["C", "2i", 0.2637, 0.7609, 0.7455], ["H", "2i", 0.2366, 0.9687, 0.361], ["H", "2i", 0.3604, 0.3488, 0.9176], ["H", "2i", 0.3599, 0.2657, 0.6944], ["H", "2i", 0.4269, 0.9629, 0.127], ["N", "2i", 0.2547, 0.835, 0.957], ["F", "2i", 0.1436, 0.4548, 0.3802], ["F", "2i", 0.1675, 0.1357, 0.5333], ["F", "2i", 0.2749, 0.6824, 0.538], ["F", "2i", 0.3748, 0.4506, 0.1314], ["F", "2i", 0.4703, 0.8281, 0.7022]], "relaxed_in": "r²SCAN+rVV10", "starting_structure": "a measured one from the Crystallography Open Database"}, "values": {"filled_shells": {"C 2p": {"electrons_per_atom": 2.5, "centre_eV": -5.67, "lower_mark_eV": -10.2, "upper_mark_eV": -1.2}, "H 1s": {"electrons_per_atom": 0.7, "centre_eV": -6.28, "lower_mark_eV": -10.2, "upper_mark_eV": -3.8}, "N 2p": {"electrons_per_atom": 3.6, "centre_eV": -3.81, "lower_mark_eV": -9.2, "upper_mark_eV": -1.0}, "F 2p": {"electrons_per_atom": 5.2, "centre_eV": -6.62, "lower_mark_eV": -9.8, "upper_mark_eV": -3.8}}, "shares_within_0.3_eV_of_the_valence_band_top_percent": {"C 2p": 77, "F 2p": 11, "N 2p": 11, "the rest": 1}, "shares_within_0.3_eV_of_the_conduction_band_bottom_percent": {"C 2p": 78, "N 2p": 16, "F 2p": 4, "the rest": 2}, "shares_of_the_highest_filled_state_percent": {"C 2p": 75, "F 2p": 13, "N 2p": 10, "the rest": 1}, "shares_of_the_lowest_empty_state_percent": {"C 2p": 78, "N 2p": 15, "F 2p": 4, "the rest": 3}}, "ground_state": {"method": "r²SCAN+rVV10", "program": "our DFT code", "energy_above_hull_meV_per_atom": 323, "magnetic_order": "none"}, "notes_on_the_results": {"notes": ["What a shell has below the lowest energy that is counted, as in the 2s bands of N, O and F, is left out, so its count can be short. That limit may run through a band here, so the marks and centres of C 2p and H 1s may depend on it.", "The remaining notes are on the crystal's structure and ground state.", "Its volume ends 7% smaller than in the measured structure from which it began. The calculation leaves out thermal and zero-point expansion.", "In our tests on crystals of molecules, so narrow a gap in r²SCAN+rVV10 was typically 25 to 40% narrower than HSE06's, which may itself be too narrow."]}, "run_times": {"this_property": ["Our DFT code, r²SCAN+rVV10 single point with density of states (46 atoms, 60 k-points, 420-point k-mesh for the density of states): 3.0 min on 16 vCPUs (Intel Xeon)."]}}